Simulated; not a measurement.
{"series": "Knocking H, kicked with any ligands of its own, off Si(100)-(2×1), with one H on each dimer atom, along the normal, after a modification (2 in the cell, or 1.7 per nm²)", "what_changes": "the modifier, and with it the site", "about": "These values are gathered from the members' own records, and the series may have further members that aren't given here. A pair of members is compared in the methods that have both. The methods disagree on it if two put it in opposite orders, each by more than any stated margin, and it's otherwise too close to tell if one is within that margin. Signs are counted likewise. A percentage is null where the mean size is within the margin. Agreement between methods doesn't show that they're right.", "quantities": [{"quantity": "the least kick that takes it off, in eV", "methods_and_checks": ["Molecular dynamics in r²SCAN in VASP, on few k-points, with each threshold found to within 3%. Where surfaces are compared, each has one site, chosen for its few bonds to the host, and beside a foreign atom if any is. It needn't be the easiest site. A group's atoms all get the same velocity, and the threshold for a recoil of just one of them could be quite different. A sample was searched again in other functionals. Three thresholds in r²SCAN were checked against electron-beam damage. A threshold's largest part is the energy to free an atom, which was checked by 24 elements' cohesive energies, without zero-point or spin–orbit terms. In r²SCAN those are a mean of 0.36 eV (6%) off, and the differences between elements 0.51 eV (25%), of which 94% have the right sign. The three thresholds meet the marks that were set beforehand, but those differences miss theirs, of 20%, so a comparison between elemental solids is rough."], "members": [{"member": "added HCl: H from atom 77, with 1 bond to Si", "r²SCAN": 3.6}, {"member": "added HF: H from atom 74, with 1 bond to Si", "r²SCAN": 3.6}]}, {"quantity": "the frozen removal energy, in eV", "methods_and_checks": ["In VASP, on few k-points. The energy to take the kicked atoms far away with every atom frozen, theirs and the slab's, as single points on the r²SCAN structure. The slab and the free atoms are each neutral, and each the lowest that a few starting spins led to. The other methods start from r²SCAN's electronic states, and only rVV10 has long-range dispersion. Nothing relaxes, so it's more than a desorption energy. It can't be measured."], "members": [{"member": "added HCl: H from atom 77, with 1 bond to Si", "r²SCAN": 3.5, "r²SCAN+rVV10": 3.52, "PBEsol": 3.5, "RPBE": 3.34, "HSE06": 3.49}, {"member": "added HF: H from atom 74, with 1 bond to Si", "r²SCAN": 3.51, "r²SCAN+rVV10": 3.52, "PBEsol": 3.5, "RPBE": 3.34, "HSE06": 3.48}], "agreement": {"margin": 0.1, "all methods": {"on_each_member's_sign": {"agree": 2, "disagree": 0}, "on_each_pair's_order": {"agree": 0, "disagree": 0, "too_close_to_tell": 1}}, "r²SCAN+rVV10 against r²SCAN": {"on_each_member's_sign": {"agree": 2, "disagree": 0}, "on_each_pair's_order": {"agree": 0, "disagree": 0, "too_close_to_tell": 1}, "mean_difference": 0.015, "mean_absolute_difference_as_percent_of_the_mean_size": 0.4, "mean_absolute_difference_in_changes_between_members_as_percent_of_their_mean_size": null}, "PBEsol against r²SCAN": {"on_each_member's_sign": {"agree": 2, "disagree": 0}, "on_each_pair's_order": {"agree": 0, "disagree": 0, "too_close_to_tell": 1}, "mean_difference": -0.005, "mean_absolute_difference_as_percent_of_the_mean_size": 0.1, "mean_absolute_difference_in_changes_between_members_as_percent_of_their_mean_size": null}, "RPBE against r²SCAN": {"on_each_member's_sign": {"agree": 2, "disagree": 0}, "on_each_pair's_order": {"agree": 0, "disagree": 0, "too_close_to_tell": 1}, "mean_difference": -0.165, "mean_absolute_difference_as_percent_of_the_mean_size": 4.7, "mean_absolute_difference_in_changes_between_members_as_percent_of_their_mean_size": null}, "HSE06 against r²SCAN": {"on_each_member's_sign": {"agree": 2, "disagree": 0}, "on_each_pair's_order": {"agree": 0, "disagree": 0, "too_close_to_tell": 1}, "mean_difference": -0.02, "mean_absolute_difference_as_percent_of_the_mean_size": 0.6, "mean_absolute_difference_in_changes_between_members_as_percent_of_their_mean_size": null}}}]}